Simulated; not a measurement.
{"formula": "Ca2GaGeN", "space_group": "P2_1/m", "property": "refractive index and optical absorption", "method": {"name": "r²SCAN by independent particles, moved to HSE06's gap, without excitons, local fields, phonons or spin–orbit coupling", "program": "dft", "known_error": "In our tests on 54 crystals with direct gaps over 1.2 eV, it missed the refractive index measured below the gap by 3% on average, while Abbe numbers were about a quarter too high, and absorption near the edge was often only half the measured."}, "caution": "The crystal's structure or ground state is in some doubt; see the notes after the results.", "values": {"refractive_index_at_long_wavelengths": 3.28, "electronic_permittivity": 10.8, "refractive_index_at_589_nm": 3.5, "refractive_index_at_589_nm_by_polarisation": {"along b": 3.93, "at 6° from c": 2.93, "nearly perpendicular to the bc plane": 3.87}, "birefringence_at_long_wavelengths": 0.655, "birefringence_at_589_nm": 1.001, "abbe_number": null, "onset_of_direct_absorption_at_1_per_μm_eV": 1.64, "onset_above_band_gap_eV": 1.23, "onset_of_direct_absorption_at_10_per_μm_eV": 1.71, "direct_absorption_at_589_nm_per_μm": 38, "efficiency_of_an_ideal_solar_cell_0.5_μm_thick_by_direct_absorption_percent": 3.5}, "structure": {"cell": {"a": 6.644, "b": 3.91, "c": 8.175, "beta": 108.13}, "sites": [["Ca", "2e", 0.1799, 0.25, 0.3725], ["Ca", "2e", 0.1942, 0.25, 0.9673], ["Ga", "2e", 0.5327, 0.25, 0.7516], ["Ge", "2e", 0.6879, 0.25, 0.3017], ["N", "2e", 0.8307, 0.25, 0.8303]], "relaxed_in": "r²SCAN", "starting_structure": "a calculated one, made by putting other elements into a structure from the Materials Project or the Crystallography Open Database and relaxing it with the learned potential PET-OMat"}, "ground_state": {"method": "r²SCAN", "program": "dft", "energy_above_hull_meV_per_atom": 0, "magnetic_order": "none"}, "notes_on_the_results": {"notes": ["Every transition is moved up by 0.35 eV, which makes the least direct gap 1.30 eV, as in HSE06. The band gap in HSE06 is 0.41 eV, and without phonons nothing is absorbed between the two.", "The transition across r²SCAN's least direct gap, at Γ, is forbidden or nearly so: its Kane energy 2|p|²/m is under 0.01 eV. The first transition at that point whose mean Kane energy is 1 eV or more lies 0.78 eV higher.", "Direct absorption that is under 1 per μm, but can still matter in a thick piece, begins at the least direct gap of 1.30 eV.", "Some polarisation reaches 1 per μm at 1.61 eV, and at 1.71 eV all of them do, a spread of 0.10 eV. The first polarisation lies along b and the last at 3° from a, 90° apart.", "Up to 8 eV, the mean ε₂, smoothed, has peaks of 13 at 2.0 eV and 14 at 3.1 eV.", "Light of 589 nm lies above the direct gap, so the index there is the real part of a complex one, which we haven't tested and which can change fast with the wavelength. The mean index doesn't rise from 656 nm to 486, where it is 4.44 and 3.57, so it has no Abbe number.", "Sunlight (AM1.5G) offers 66.9 mA/cm² above the band gap of 0.41 eV, of which a film 500 nm thick on a mirror, with no reflection at its front, absorbs 26.3 by direct transitions. With only the radiative loss of a perfect absorber with that gap, a film's efficiency would be 3.5%. With so indirect a gap a real film also absorbs with a phonon's help, as silicon does, and could be far more efficient.", "The onsets share the error of HSE06's gap. In our tests on 27 semiconductors to which it gave under 1 eV, HSE06 missed the measured gap by 0.2 eV on average.", "The remaining notes are on the crystal's structure and ground state.", "In r²SCAN, a gap as narrow as this crystal's is often half the real one, or less."]}, "run_times": {"this_property": ["HSE06 single point with band energies (10 atoms, 72 k-points, bands at 8 k-points): 27 s on 16 vCPUs (AMD EPYC).", "r²SCAN single point with independent-particle optics, 2 runs (10 atoms, 168 k-points): 24 s (1 k-point for the optics, 35 empty bands) and 10 min (60 empty bands) on 4 vCPUs (AMD EPYC).", "Together these used 51 vCPU-minutes."]}}